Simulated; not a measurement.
{"formula": "CmCO", "space_group": "C2/m", "property": "band gap", "method": {"name": "HSE06, without phonons or spin–orbit coupling, but for the values that name the coupling", "program": "dft", "known_error": "We have no test on such magnets, and in our tests on four magnetic dioxides of actinides HSE06 missed the measured gap by 0.3 eV on average."}, "notes": ["Whether the gap is direct is judged in the zone of the magnetic cell, which is twice as large as the crystal's primitive cell and folds its bands.", "That is with the moments along c, and is only an estimate, since a magnet's band edges may be other states in the two methods.", "The remaining notes are on the crystal's structure and ground state.", "Nearly all the compounds of Cm from which the hull is built are copies of like elements' compounds, so a missing competing phase is likelier than usual.", "r²SCAN can choose the wrong magnetic order, or give one to a crystal that really has none."], "structure": {"cell": {"a": 6.885, "b": 3.825, "c": 7.065, "beta": 96.57}, "sites": [["Cm", "4i", 0.1873, 0, 0.2114], ["C", "4i", 0.4493, 0, 0.568], ["O", "4i", 0.1482, 0, 0.8777]], "relaxed_in": "r²SCAN", "starting_structure": "a guess, made by putting other elements into another crystal's structure, with its cell estimated from like compounds, by learned potentials and a fit to DFT's volumes"}, "values": {"band_gap_eV": 3.67, "gap_type": "indirect", "least_direct_gap_eV": 3.85, "band_gap_with_spin_orbit_eV": 3.36}, "ground_state": {"method": "r²SCAN", "program": "dft", "energy_above_hull_meV_per_atom": 45, "band_gap_eV": 2.35, "band_gap_with_spin_orbit_eV": 2.04, "magnetic_order": "antiferromagnetic"}, "notes_on_the_results": {"notes": ["The gap with spin–orbit coupling is HSE06's, less the 0.31 eV that the coupling takes from the gap in r²SCAN on this structure."]}, "run_times": {"this_property": ["HSE06 single point with band energies (12 atoms, 48 k-points, bands at 8 k-points, spin-polarised): 4.8 min on 16 vCPUs (Intel Xeon)."]}}